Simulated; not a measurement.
{"property": "hyperfine couplings of a paramagnetic defect, as ESR and ENDOR would see them", "host": "monoclinic ZrO₂", "formula": "ZrO2", "defect": "La on a site of Zr next to N on a site of O", "symbol": "La_Zr–N_O", "charge": -1, "spin_S": "1/2", "lies_on": "site 1 of O's 2 kinds (4 Zr at a mean 2.21 Å in the crystal)", "method": "Every coupling is calculated by DFT, and not measured, in the plane-wave PAW program VASP 6.6.1 (a patched build), with the tensors as in Szász, Hornos, Marsman and Gali (Phys. Rev. B 88, 075202). Each is under its method's name: the screened hybrid HSE06; DD-PBE0, an unscreened hybrid with a share of 1/ε∞ = 0.206 of exact exchange (with ε∞ from r²SCAN in our DFT code); the meta-GGA r²SCAN; or the GGA PBEsol. With less exact exchange a trapped carrier tends to spread further. The cell has 144 sites, on r²SCAN's lattice from our DFT code, with the Γ point alone, a cutoff of 400 eV and the PAW files La_GW, N, O and Zr_sv_GW. The starting structure and the spin came from an earlier search over sites, shapes and spins, in r²SCAN and HSE06 in our DFT code. HSE06 relaxed it at that spin, aiming at forces under 0.05 eV/Å. Each method was then made self-consistent at that one structure and spin, from HSE06's orbitals. The contact term includes VASP's perturbative term for the core's polarisation at N and O, which VASP finds with a GGA's potential in every method. It leaves out the frozen core's polarisation at La and Zr. No quadrupole coupling is given for La, as the field gradient there depends too much on the PAW file or on spin–orbit coupling. The calculation is scalar-relativistic, with no spin–orbit coupling, and so has no g shift and no orbital term. It has no vibrations either. Nuclear spins, moments and abundances are from EasySpin's table, after Stone (IAEA INDC(NDS)-0658 and 0650).", "lab_check": "For nuclei other than transition-metal guests' own, the method passed its check against 73 measured couplings of 45 centres: HSE06's median error in a coupling's size was 7%, with 65 within 30%. DD-PBE0's was 7%, r²SCAN's 10% and PBEsol's 19%. HSE06's median error in 16 measured quadrupole couplings' sizes was 8%, and 58 of 71 centres had the point group of their source's model. Signs weren't checked, and many of the measured values were read from abstracts or from others' tables. Another 8 measured centres have no finished calculation.", "known_error": "In tests in HSE06 on a few centres, the largest coupling of the atom with the most spin changed by up to 7% in a cell twice as large (5 centres, in SiC, AlN, Si₃N₄ and HfO₂), by up to 3% with a higher cutoff and finer grids (9 centres), and by under 1% when relaxed further (10). In the first two of those tests, weaker couplings changed by up to 11% and 6%. All of those were at the Γ point. For five more centres in smaller cells of InGaZnO₄, In₂O₃ and ZnO, three of them at a mean-value point, the higher cutoff and finer grids changed none by over 4%. In narrower gaps the spin reaches further, and the errors are larger: for Se⁺ in Si, in PBEsol, 512 sites on a mesh changed the nearest Si's coupling by about 20%, and a weaker one by over a factor of two. Each PAW file was tested on a few small radicals or free ions, against all-electron X2C in PySCF in the same functional, with the coupling's operator by our own code. Each isotope below has VASP's error in a for the worst test with s-like spin, and for the worst with pure p or d spin, whose a comes from polarisation alone, where there was such a test. Those errors are percentages of the all-electron HSE06 value, and a positive one lies on the side away from zero. With p or d spin, much of r²SCAN's and PBEsol's difference from HSE06 in a is this error in the core's treatment, so b and the atoms' spins compare the functionals more fairly. The field gradients weren't tested in that way. Quadrupole couplings of B, Zn, Ga, Ge and In may be somewhat off. Searching 61 defects again, with three times the random moves, found a lower state at 7 of their 183 stable charges (4%).", "definitions": "Couplings are for H = S·A·I, with the state's whole spin S, and include the sign of the isotope's magnetic moment. The isotropic part a is the contact term. The axial part b is half of the dipolar principal value of largest size, so an axial tensor has a + 2b along its axis and a − b across it. At g = 2, 28.0 MHz splits a line by 1 mT. Vzz is the electric field gradient's principal value of largest size, and η is |Vxx − Vyy|/|Vzz|. In the methods other than HSE06, b and Vzz are from the principal values whose axes lie nearest to HSE06's. An atom's spin is the net spin, in electrons, of all the space that is nearer to it than to any other atom, so a vacancy's is shared among its neighbours. The parts by angular momentum are those within its PAW sphere, which misses much of a diffuse orbital and can take in some of a neighbour's. Places are in Å from the defect's middle. They and the axes are in the Cartesian frame of the primitive cell below. A small v is a vacancy.", "notes": ["In the search this charge was never the lowest, at any Fermi level in the gap, so it would be seen only out of equilibrium, as after light or irradiation.", "A small a of Zr is rough, and wasn't used in finding the point group. The couplings were calculated with VASP's fine grid doubled. "], "structure_in_HSE06": {"in_words": "One La lies on a 7-fold site of Zr, with 6 O at 2.24 to 2.46 Å and 1 N at 2.44 Å. One N lies on a 4-fold site of O, with 3 Zr at 2.19 to 2.28 Å, 1 La at 2.44 Å and 5 O at 2.60 to 2.83 Å. Those two atoms are 2.44 Å apart.", "atoms_as_element_x_y_z_spin": ["La 0.64 0.59 0.85 0.05", "N -0.64 -0.59 -0.85 0.82", "Zr -1.25 1.05 -2.18 0.00", "Zr 1.08 -1.69 -1.75 0.00", "O 2.51 1.73 1.34 0.02", "O 1.86 -1.16 0.12 0.01", "Zr -1.64 -2.10 0.53 -0.01", "O -0.20 2.19 -0.63 0.01", "O 1.44 -0.18 2.97 0.01", "O -1.06 -0.67 2.01 0.01", "O -0.63 2.21 2.20 0.00", "O -0.09 -0.61 -3.39 0.03", "O -0.07 -3.26 -0.49 0.00", "O -2.94 -0.14 -2.45 0.01", "O -2.40 -2.76 -1.39 0.03", "O -3.39 -1.01 0.23 0.00"]}, "spin_on_all_atoms_by_element": {"HSE06": {"La": 0.05, "N": 0.82, "O": 0.14, "Zr": -0.01}, "DD-PBE0": {"La": 0.05, "N": 0.81, "O": 0.15, "Zr": -0.01}, "r²SCAN": {"La": 0.05, "N": 0.79, "O": 0.17, "Zr": -0.01}, "PBEsol": {"La": 0.05, "N": 0.71, "O": 0.24, "Zr": 0.0}}, "isotopes": {"¹³⁹La": {"I": "7/2", "γ/2π_MHz/T": 6.061, "Q_barn": 0.2, "natural_abundance_percent": 99.91, "tests_on_radicals": {"with pure d spin": "none", "with s-like spin": {"all_electron_a_in_HSE06_MHz": 2920, "VASP's_error_percent": {"HSE06": -8, "r²SCAN": -11, "PBEsol": -17}}, "VASP's_error_in_b_in_HSE06_percent": -2}}, "¹⁴N": {"I": "1", "γ/2π_MHz/T": 3.078, "Q_barn": 0.02044, "natural_abundance_percent": 99.632, "tests_on_radicals": {"with s-like spin": {"all_electron_a_in_HSE06_MHz": 127, "VASP's_error_percent": {"HSE06": 2, "r²SCAN": 13, "PBEsol": 5}}, "with pure p spin": {"all_electron_a_in_HSE06_MHz": 26.2, "VASP's_error_percent": {"HSE06": 6, "r²SCAN": 67, "PBEsol": 22}}, "VASP's_error_in_b_in_HSE06_percent": 3}}, "¹⁷O": {"I": "5/2", "γ/2π_MHz/T": -5.774, "Q_barn": -0.0256, "natural_abundance_percent": 0.038, "tests_on_radicals": {"with s-like spin": {"all_electron_a_in_HSE06_MHz": -275, "VASP's_error_percent": {"HSE06": 3, "r²SCAN": 15, "PBEsol": 6}}, "with pure p spin": {"all_electron_a_in_HSE06_MHz": -58.8, "VASP's_error_percent": {"HSE06": 5, "r²SCAN": 69, "PBEsol": 19}}, "VASP's_error_in_b_in_HSE06_percent": 2}}, "⁹¹Zr": {"I": "5/2", "γ/2π_MHz/T": -3.975, "Q_barn": -0.176, "natural_abundance_percent": 11.22, "tests_on_radicals": {"with pure d spin": {"all_electron_a_in_HSE06_MHz": 241, "VASP's_error_percent": {"HSE06": 16, "r²SCAN": 58}}, "with s-like spin": {"all_electron_a_in_HSE06_MHz": -255, "VASP's_error_percent": {"HSE06": -12, "r²SCAN": -9, "PBEsol": -10}}, "VASP's_error_in_b_in_HSE06_percent": 0}}}, "about_the_shells": "No symmetry was imposed on the runs. The approximate point group has those of the crystal's operations that keep the nearby atoms within 0.07 Å (0.2 Å in a flexible network, if its bonds match), and the main spins and their couplings within 15%, in HSE06 or on a mesh if one was run. Spins and tensors are averaged over it, since the supercell and its k-point often have less symmetry than the defect. Where they split like nuclei by more than that, the group found is too low. A shell is the nuclei of one element that lie about as far from the defect's middle and whose principal values match within about 5% of the largest, by symmetry or by chance. Its values are their mean, and its place, neighbours and axis are those of one of them. Only the defect's own atoms, those with the most spin and the most strongly coupled are given, and none that lies nearly as close to the defect's image in the next cell. The values are for one frozen structure, whose spin can be gathered on fewer atoms than ESR finds. A real centre that hops or tunnels between like distortions shows their average, and one on another of the host's sites may differ.", "approximate_point_group": "C1", "shells": [{"nucleus": "¹³⁹La", "count": 1, "role": "the defect's own", "place_Å": "0.64 0.59 0.85", "from_the_nearest_atom_with_the_most_spin_Å": 2.44, "neighbours": "6 O at 2.24 to 2.46 Å and 1 N at 2.44 Å", "spin_on_each_atom": {"HSE06": 0.051, "DD-PBE0": 0.051, "r²SCAN": 0.052, "PBEsol": 0.054}, "spin_in_its_sphere_in_HSE06": {"s": 0.005, "p": 0.027, "d": 0.013, "f": 0.007}, "isotropic_a_MHz": {"HSE06": 163, "DD-PBE0": 154, "r²SCAN": 186, "PBEsol": 93.4}, "axial_b_MHz": {"HSE06": 69.0, "DD-PBE0": 70.0, "r²SCAN": 72.2, "PBEsol": 78.0}, "principal_values_in_HSE06_MHz": [301, 93.8, 93.3], "axis_of_b_in_HSE06": "0.57 0.47 0.67"}, {"nucleus": "¹⁴N", "count": 1, "role": "the defect's own and the one with the most spin in HSE06", "place_Å": "-0.64 -0.59 -0.85", "neighbours": "3 Zr at 2.19 to 2.28 Å and 1 La at 2.44 Å", "spin_on_each_atom": {"HSE06": 0.82, "DD-PBE0": 0.81, "r²SCAN": 0.793, "PBEsol": 0.71}, "spin_in_its_sphere_in_HSE06": {"s": 0.017, "p": 0.522}, "isotropic_a_MHz": {"HSE06": 18.6, "DD-PBE0": 17.3, "r²SCAN": 41.0, "PBEsol": 14.8}, "core's_part_of_a_in_HSE06_MHz": -37.6, "axial_b_MHz": {"HSE06": 36.6, "DD-PBE0": 36.4, "r²SCAN": 36.3, "PBEsol": 31.6}, "principal_values_in_HSE06_MHz": [91.9, -18.4, -17.7], "axis_of_b_in_HSE06": "0.43 0.48 0.76", "quadrupole_coupling_eQVzz/h_MHz": {"HSE06": 5.75, "DD-PBE0": 5.71, "r²SCAN": 5.54, "PBEsol": 4.97}, "η_in_HSE06": 0.06}, {"nucleus": "¹⁷O", "count": 1, "place_Å": "-0.09 -0.61 -3.39", "from_the_nearest_atom_with_the_most_spin_Å": 2.6, "neighbours": "4 Zr at 2.12 to 2.36 Å", "spin_on_each_atom": {"HSE06": 0.032, "DD-PBE0": 0.033, "r²SCAN": 0.036, "PBEsol": 0.045}, "spin_in_its_sphere_in_HSE06": {"s": 0.002, "p": 0.027}, "isotropic_a_MHz": {"HSE06": -14.4, "DD-PBE0": -14.2, "r²SCAN": -16.3, "PBEsol": -12.9}, "core's_part_of_a_in_HSE06_MHz": 4.33, "axial_b_MHz": {"HSE06": -5.62, "DD-PBE0": -5.83, "r²SCAN": -6.35, "PBEsol": -7.28}, "principal_values_in_HSE06_MHz": [-25.6, -8.82, -8.71], "axis_of_b_in_HSE06": "-0.37 -0.24 0.90", "quadrupole_coupling_eQVzz/h_MHz": {"HSE06": -0.85, "DD-PBE0": -0.86, "r²SCAN": -0.9, "PBEsol": -0.88}, "η_in_HSE06": 0.68}, {"nucleus": "¹⁷O", "count": 1, "place_Å": "-2.40 -2.76 -1.39", "from_the_nearest_atom_with_the_most_spin_Å": 2.85, "neighbours": "3 Zr at 2.05 to 2.17 Å", "spin_on_each_atom": {"HSE06": 0.028, "DD-PBE0": 0.029, "r²SCAN": 0.031, "PBEsol": 0.038}, "spin_in_its_sphere_in_HSE06": {"s": 0.001, "p": 0.023}, "isotropic_a_MHz": {"HSE06": -6.95, "DD-PBE0": -6.65, "r²SCAN": -8.32, "PBEsol": -5.25}, "core's_part_of_a_in_HSE06_MHz": 3.77, "axial_b_MHz": {"HSE06": -4.75, "DD-PBE0": -4.9, "r²SCAN": -5.29, "PBEsol": -6.0}, "principal_values_in_HSE06_MHz": [-16.4, -2.26, -2.14], "axis_of_b_in_HSE06": "0.64 0.76 -0.03", "quadrupole_coupling_eQVzz/h_MHz": {"HSE06": -0.62, "DD-PBE0": -0.59, "r²SCAN": -0.5, "PBEsol": -0.52}, "η_in_HSE06": 0.28}, {"nucleus": "¹⁷O", "count": 1, "place_Å": "2.51 1.73 1.34", "from_the_nearest_atom_with_the_most_spin_Å": 4.49, "neighbours": "2 Zr at 1.98 to 2.07 Å and 1 La at 2.24 Å", "spin_on_each_atom": {"HSE06": 0.016, "DD-PBE0": 0.017, "r²SCAN": 0.021, "PBEsol": 0.032}, "spin_in_its_sphere_in_HSE06": {"s": 0.001, "p": 0.014}, "isotropic_a_MHz": {"HSE06": -8.2, "DD-PBE0": -8.16, "r²SCAN": -9.53, "PBEsol": -8.14}, "core's_part_of_a_in_HSE06_MHz": 2.21, "axial_b_MHz": {"HSE06": -2.77, "DD-PBE0": -2.95, "r²SCAN": -3.61, "PBEsol": -5.19}, "principal_values_in_HSE06_MHz": [-13.8, -5.48, -5.37], "axis_of_b_in_HSE06": "0.92 0.39 0.04", "quadrupole_coupling_eQVzz/h_MHz": {"HSE06": 1.37, "DD-PBE0": 1.35, "r²SCAN": 1.32, "PBEsol": 0.99}, "η_in_HSE06": 0.29}, {"nucleus": "⁹¹Zr", "count": 1, "place_Å": "-1.25 1.05 -2.18", "from_the_nearest_atom_with_the_most_spin_Å": 2.19, "neighbours": "6 O at 2.05 to 2.36 Å and 1 N at 2.19 Å", "spin_on_each_atom": {"HSE06": -0.004, "DD-PBE0": -0.004, "r²SCAN": -0.005, "PBEsol": -0.003}, "spin_in_its_sphere_in_HSE06": {"s": -0.002, "d": -0.004, "f": 0.001}, "isotropic_a_MHz": {"HSE06": 10.8, "DD-PBE0": 10.9, "r²SCAN": 12.2, "PBEsol": 9.86}, "axial_b_MHz": {"HSE06": -1.1, "DD-PBE0": -1.09, "r²SCAN": -1.09, "PBEsol": -0.95}, "principal_values_in_HSE06_MHz": [12.7, 11.1, 8.62], "axis_of_b_in_HSE06": "0.06 1.00 -0.06", "quadrupole_coupling_eQVzz/h_MHz": {"HSE06": -30.8, "DD-PBE0": -30.8, "r²SCAN": -30.1, "PBEsol": -30.7}, "η_in_HSE06": 0.34}, {"nucleus": "⁹¹Zr", "count": 1, "place_Å": "-1.64 -2.10 0.53", "from_the_nearest_atom_with_the_most_spin_Å": 2.28, "neighbours": "6 O at 2.06 to 2.26 Å and 1 N at 2.28 Å", "spin_on_each_atom": {"HSE06": -0.005, "DD-PBE0": -0.005, "r²SCAN": -0.006, "PBEsol": -0.003}, "spin_in_its_sphere_in_HSE06": {"s": -0.002, "p": -0.001, "d": -0.005}, "isotropic_a_MHz": {"HSE06": 10.4, "DD-PBE0": 9.83, "r²SCAN": 11.0, "PBEsol": 8.29}, "axial_b_MHz": {"HSE06": 0.76, "DD-PBE0": 0.73, "r²SCAN": 0.83, "PBEsol": 0.62}, "principal_values_in_HSE06_MHz": [11.9, 9.92, 9.29], "axis_of_b_in_HSE06": "0.36 0.85 -0.39", "quadrupole_coupling_eQVzz/h_MHz": {"HSE06": -17.7, "DD-PBE0": -17.7, "r²SCAN": -17.7, "PBEsol": -17.9}, "η_in_HSE06": 0.78}, {"nucleus": "¹⁷O", "count": 1, "place_Å": "-2.94 -0.14 -2.45", "from_the_nearest_atom_with_the_most_spin_Å": 2.83, "neighbours": "3 Zr at 2.05 to 2.13 Å", "spin_on_each_atom": {"HSE06": 0.013, "DD-PBE0": 0.013, "r²SCAN": 0.014, "PBEsol": 0.017}, "spin_in_its_sphere_in_HSE06": {"s": 0.001, "p": 0.01}, "isotropic_a_MHz": {"HSE06": -3.86, "DD-PBE0": -3.71, "r²SCAN": -4.47, "PBEsol": -2.78}, "core's_part_of_a_in_HSE06_MHz": 1.72, "axial_b_MHz": {"HSE06": -2.44, "DD-PBE0": -2.5, "r²SCAN": -2.71, "PBEsol": -2.91}, "principal_values_in_HSE06_MHz": [-8.73, -1.5, -1.36], "axis_of_b_in_HSE06": "0.79 -0.39 0.48", "quadrupole_coupling_eQVzz/h_MHz": {"HSE06": -0.62, "DD-PBE0": -0.58, "r²SCAN": -0.48, "PBEsol": -0.41}, "η_in_HSE06": 0.54}], "agreement_between_methods": {"about": "Each is against HSE06. The overlap is 1 − Σ|s − s′|/Σ(|s| + |s′|) over all atoms, and is 1 where their spins are the same. The counts and the mean are over the shells above that have a principal value of 5 MHz or more in HSE06, and the mean is of the changes' sizes, in the principal value whose axis lies nearest to that of HSE06's largest. DD-PBE0 has nearly HSE06's share of exact exchange in this host, so their agreement is little test.", "DD-PBE0": {"overlap_of_the_atoms'_spins": 0.99, "shells_with_the_same_sign_of_a": "8 of 8", "same_strongest_shell": true, "mean_change_in_the_largest_principal_value_percent": 2}, "r²SCAN": {"overlap_of_the_atoms'_spins": 0.97, "shells_with_the_same_sign_of_a": "8 of 8", "same_strongest_shell": true, "mean_change_in_the_largest_principal_value_percent": 14}, "PBEsol": {"overlap_of_the_atoms'_spins": 0.89, "shells_with_the_same_sign_of_a": "8 of 8", "same_strongest_shell": true, "mean_change_in_the_largest_principal_value_percent": 14}}, "host_crystal": {"space_group": "P2_1/c", "primitive_cell_Å": ["5.1534 0.0000 -0.0098", "0.0000 5.2249 0.0000", "-0.8617 0.0000 5.2606"], "supercell_matrix": [[-1, -2, -1], [1, -2, 1], [-2, 1, 1]], "nearest_image_Å": 12.5}, "run_times": ["a rough start in PBEsol or PBEsol+U, an HSE06 relaxation, and the couplings in HSE06 and then in the three other methods, in VASP (144 atoms): 10,386 s on 16 vCPUs (AMD EPYC)."]}